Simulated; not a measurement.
{"formula": "PdTe", "space_group": "P6_3/mmc", "property": "vacancy", "of": {"defect": "Te vacancy", "charge": 0}, "method": {"name": "r²SCAN supercell, relaxed in a fixed cell", "program": "dft", "known_error": "In 25 pure metals the vacancy's energy was 0.3 eV from the measured one on average and up to 1.1 eV off; no alloy or metallic compound was checked, and of magnetic compounds only two oxides, whose O vacancies were 0.3 and 0.9 eV too high."}, "notes": ["It is in a supercell of 48 atoms that repeats every 10.1 Å.", "In the compound the chemical potential of Te is at most its element's, and wherever it is lower, the vacancy costs less by as much.", "The values leave out spin–orbit coupling."], "caution": "The crystal's structure or ground state is in some doubt; see the notes after the results.", "values": {"formation_energy_with_its_atom_put_in_its_element_eV": 1.18, "the_same_with_no_atom_moved_eV": 1.47, "element_as": "trigonal Te (space group P3_121)", "change_of_net_moment_muB": 0.0}, "structure": {"cell": {"a": 4.183, "c": 5.739}, "sites": [["Pd", "2a", 0, 0, 0], ["Te", "2c", "1/3", "2/3", 0.25]], "relaxed_in": "r²SCAN", "starting_structure": "a measured one from the Crystallography Open Database"}, "ground_state": {"method": "r²SCAN", "program": "dft", "energy_above_hull_meV_per_atom": 23, "magnetic_order": "none"}, "notes_on_the_results": {"notes": ["Relaxing moves the nearest atoms: 6 Pd by 0.03 Å outwards on average.", "A learned potential (PET-OMat) gave DFT its first guess, and found no other low minimum by pushing the atoms around this vacancy.", "The remaining notes are on the crystal's structure and ground state.", "Learned potentials relaxed some other structures of this formula and put them higher, and DFT didn't calculate them, so one may still be lower."]}, "run_times": {"this_property": ["The learned potential PET-OMat, relaxations of a supercell with a vacancy (47 atoms, 1 defect position): 25 s on 16 vCPUs (AMD EPYC).", "r²SCAN relaxation in a fixed cell, 2 runs (3×3×3 k-mesh, 4 steps): 37 s (47 atoms) and 75 s (48 atoms) on 16 vCPUs (AMD EPYC).", "r²SCAN single point, 4 runs (47 atoms): from 29 s (3×3×3 k-mesh) to 99 s (128 k-points) on 16 vCPUs (AMD EPYC), summing to 4.4 min.", "r²SCAN single point, 2 runs (4 atoms): 5 s (324 k-points) and 14 s (1,536 k-points) on 4 vCPUs.", "Together these used 1.8 vCPU-hours.", "Its runs, timed or not, include those on the perfect crystal, but not any shared ones behind its element's energy."]}}